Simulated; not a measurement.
{"formula": "Ti3SiC2", "space_group": "P6_3/mmc", "property": "band gap", "method": {"name": "HSE06, without phonons or spin–orbit coupling", "program": "dft", "known_error": "In our tests HSE06 closed several narrow gaps, of up to 0.3 eV, and an optical one of 0.75 eV. A zero can also be false where the real crystal has a lower symmetry."}, "structure": {"cell": {"a": 3.067, "c": 17.68}, "sites": [["Ti", "2a", 0, 0, 0], ["Ti", "4f", "1/3", "2/3", 0.1349], ["Si", "2b", 0, 0, 0.25], ["C", "4f", "1/3", "2/3", 0.5725]], "relaxed_in": "r²SCAN", "starting_structure": "a measured one from the Crystallography Open Database"}, "values": {"band_gap_eV": 0.0}, "measured": ["Measured: band gap 0 eV (a metal, no gap)."], "ground_state": {"method": "r²SCAN", "program": "dft", "energy_above_hull_meV_per_atom": 0, "band_gap_eV": 0.0, "magnetic_order": "none"}, "run_times": {"this_property": ["HSE06 single point with band energies (12 atoms, 162 k-points, bands at 4 k-points): 51 s on 16 vCPUs (AMD EPYC)."]}}